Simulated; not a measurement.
{"material": "amorphous SiO₂/largely crystalline HfO₂ with an oxide layer of 75% Nb and 25% Al", "family": "dipole layers between amorphous silica and largely crystalline hafnia", "design": {"dopant": "Nb", "codopant": "Al", "share": 25}, "added_cations_1e14_per_cm2": {"Al": 1.81, "Nb": 5.44}, "method": "Learned potentials made this structure. NEP89 quenched the two films, and PET-MAD relaxed them, and then, with every mass set to 25 u, melted the middle of the stack at 5000 K, held it at 3200 K for 4.5 ps, cooled it to 1400 K in 9 ps and then to 100 K, and relaxed it. r²SCAN at 500 eV (PAW, Γ point, dipole correction) then relaxed it for up to 12 steps, towards 0.12 eV/Å. Atoms tagged 0 stayed where the potentials put them, and those tagged 2 moved as one body. The undoped stacks' and crystalline oxides' values were calculated beforehand in the DFT code, with the same PAW files. A threshold shift is the vacuum step of a blank, which is the same stack with a layer of HfO₂, less this stack's.", "check_against_measurements": "This method missed its check: for six elements, differences between mean shifts were 0.32 V off, where 0.25 was allowed and predicting no change gives 0.44. That supports a large change's direction, and not its size. The other quantities are unchecked. Measured with Al alone, in other stacks: +40 mV for each 10¹⁴/cm² (Suarez-Segovia et al., IEEE Electron Device Letters), and +0.12 V for 0.56 nm of its oxide (Zheng et al., IEEE Transactions on Electron Devices, 2022). No measured shift was compared for Nb.", "limits": "There is no silicon channel, gate metal or fixed charge, and the layer was put at the interface by hand. The potentials have no explicit long-range electrostatics. PET-MAD's energies favour large dipoles more than r²SCAN's do, so it probably exaggerates differences between layers. The slab's free faces can set its gap. The melt's height is fixed by an assumed volume for each oxide, which the added thickness mostly repeats.", "note": "This is one small glass. Its step scatters from glass to glass by 0.6 to 1.2 V, depending on the layer, so only the mean of many is a prediction. A state's shares are as the DFT code divides it among the atoms, and another division would give other shares.", "zero_of_the_shifts": "The blank only adds HfO₂ to HfO₂, which should shift nothing, yet its vacuum step lies 0.26 ± 0.05 V from that of the stack with no layer, for an unknown cause. So the zero of these shifts is unsure by about that much, and those from the blank were mostly more negative than the measured ones. This layer's mean shift is negative from the blank and positive from the stack with no layer, so the calculation doesn't show which way it moves a threshold.", "threshold_shift_of_all_cells_V": {"mean": -0.023, "standard_error": 0.067, "cells": 127, "mean_from_the_stack_with_no_layer": 0.238}, "r2SCAN": {"vacuum_step_hafnia_less_silica_eV": -1.596, "slab_gap_eV": 3.705, "highest_filled_state_shares": {"O": 0.96, "Si": 0.03, "Hf": 0.0, "Nb": 0.0, "Al": 0.01}, "lowest_empty_state_shares": {"O": 0.33, "Si": 0.0, "Hf": 0.08, "Nb": 0.59, "Al": 0.0}, "threshold_shift_V": 0.008, "largest_force_left_eV_per_angstrom": 0.069, "dopants": {"Al": {"effective_coordination_number": 3.94, "oxygen_bond_angstrom": 1.746, "share_of_its_oxygens_on_Si": 0.38, "share_of_its_oxygens_on_Hf": 0.38}, "Nb": {"effective_coordination_number": 4.55, "oxygen_bond_angstrom": 1.912, "share_of_its_oxygens_on_Si": 0.23, "share_of_its_oxygens_on_Hf": 0.54}}, "Si_O_Si_bridges": 44, "oxygens_on_one_Si": 8, "O_O_bonds": 0}, "structure_from_the_learned_potentials": {"cell_angstrom": [10.5, 10.5, 30.0], "elements": "O Si O O Si O O O O O O O Si Si O O Si Si O O Si O O O O O O Si Si O Si Si O Si Si Si O Si O O O Si Si O O O O O Si Si O O Si Si O O O O O O Si O O O O Si O O O O Si O O O O Hf O O Hf O O O O O O O Hf O O O O O O Hf O O O O Hf O O O Hf Hf O O Hf Hf O O O O O O O O Hf O Hf O Hf Hf O Hf O Hf O Hf O Hf Hf O Hf O O Hf O Hf Hf O O Hf O Hf O O O O O Nb Nb O O O Nb O O O O O O Nb O O Nb O Al Al Nb O", "tags": "11101010001001110000010010011111101100010101111100010010000101001011001012222211221111222121212211221211112221111112122212222121211121212221121111111111111111111111111111", "positions_angstrom": [[1.578, 5.911, 9.784], [0.796, 7.151, 13.524], [10.112, 1.934, 11.358], [10.174, 3.996, 5.494], [5.887, 2.106, 11.858], [6.128, 1.006, 5.972], [5.588, 1.737, 10.313], [4.032, 7.667, 8.595], [0.287, 7.834, 7.81], [8.171, 8.088, 8.159], [4.778, 1.162, 12.576], [9.475, 1.37, 5.885], [5.433, 10.312, 6.866], [2.635, 4.634, 9.611], [10.139, 8.174, 10.032], [8.842, 10.21, 12.111], [9.619, 8.668, 8.56], [2.504, 10.096, 7.128], [2.319, 4.42, 5.872], [2.261, 8.677, 6.326], [0.765, 8.012, 6.265], [7.015, 6.926, 10.298], [1.303, 0.606, 6.755], [10.314, 9.224, 5.655], [8.528, 10.391, 18.166], [5.412, 8.695, 6.549], [7.575, 3.194, 5.796], [1.937, 4.494, 13.574], [4.7, 10.044, 12.248], [3.832, 4.98, 10.635], [6.947, 6.54, 11.862], [8.663, 1.128, 11.391], [9.961, 4.19, 10.144], [4.936, 7.294, 7.291], [4.555, 4.825, 12.058], [0.457, 3.293, 11.036], [6.409, 2.52, 8.098], [6.594, 1.3, 9.159], [6.242, 6.45, 7.738], [1.826, 3.279, 10.105], [8.523, 5.543, 8.718], [0.955, 7.261, 10.508], [10.264, 0.127, 6.539], [8.054, 1.057, 9.847], [0.896, 4.057, 12.398], [10.023, 6.544, 14.369], [5.399, 6.214, 12.29], [7.715, 7.548, 12.922], [9.132, 2.937, 6.202], [0.816, 5.0, 6.126], [6.099, 10.469, 8.349], [2.282, 8.161, 10.635], [6.217, 2.586, 6.473], [9.75, 4.507, 8.592], [1.934, 6.085, 13.936], [9.269, 3.171, 7.806], [0.504, 5.069, 7.724], [4.152, 6.164, 6.415], [0.719, 6.55, 5.562], [4.361, 9.593, 10.688], [3.755, 4.588, 6.645], [3.486, 4.322, 13.16], [2.544, 9.824, 8.72], [3.454, 4.271, 8.209], [0.43, 6.888, 11.983], [7.463, 6.754, 8.731], [5.65, 3.663, 12.092], [7.46, 1.892, 12.219], [3.888, 0.28, 6.725], [4.923, 3.544, 6.147], [3.39, 8.8, 9.66], [9.679, 10.195, 8.002], [1.455, 0.814, 20.43], [2.759, 2.472, 22.486], [0.033, 2.464, 22.681], [4.163, 7.714, 22.976], [2.791, 0.715, 24.437], [8.042, 0.716, 24.437], [8.101, 3.143, 16.748], [4.101, 0.286, 15.58], [0.027, 5.96, 22.685], [8.037, 4.215, 24.452], [1.425, 4.238, 20.347], [3.741, 5.975, 18.843], [2.342, 8.665, 16.233], [2.99, 2.459, 16.611], [9.41, 4.211, 22.976], [2.787, 4.212, 24.447], [0.352, 0.709, 24.496], [9.282, 4.284, 20.773], [2.75, 5.958, 22.489], [1.244, 2.546, 18.576], [8.0, 5.958, 22.491], [7.99, 5.909, 20.338], [8.009, 2.474, 22.491], [0.033, 9.459, 22.677], [6.75, 1.052, 20.035], [1.185, 7.537, 20.9], [1.5, 2.463, 24.068], [8.039, 7.712, 24.442], [0.974, 6.171, 18.492], [5.598, 7.718, 24.506], [5.129, 4.481, 19.115], [10.491, 4.367, 18.812], [10.119, 8.675, 16.51], [6.705, 4.057, 20.316], [4.163, 4.215, 22.976], [6.751, 2.466, 24.073], [5.279, 9.463, 22.684], [3.955, 0.738, 20.849], [9.197, 0.659, 20.729], [4.216, 2.647, 18.819], [8.83, 7.699, 20.836], [3.926, 4.245, 20.842], [9.002, 2.568, 18.709], [0.348, 7.712, 24.501], [7.942, 2.506, 20.443], [5.603, 0.715, 24.499], [9.415, 7.71, 22.973], [5.596, 4.215, 24.505], [2.007, 9.256, 20.567], [4.168, 0.717, 22.972], [2.787, 7.711, 24.444], [6.747, 5.964, 24.076], [5.284, 2.467, 22.683], [10.463, 0.906, 19.038], [5.276, 5.966, 22.69], [4.671, 7.874, 19.001], [2.757, 9.462, 22.488], [2.381, 6.025, 20.411], [1.074, 8.08, 17.719], [5.495, 7.513, 17.203], [1.499, 9.459, 24.068], [0.334, 0.707, 17.038], [8.009, 9.462, 22.489], [2.693, 2.512, 20.256], [0.345, 4.21, 24.502], [9.42, 0.711, 22.971], [6.749, 9.463, 24.07], [6.038, 9.112, 19.97], [10.291, 3.686, 16.85], [1.495, 5.959, 24.073], [7.972, 7.916, 18.414], [8.05, 9.374, 19.974], [1.467, 3.61, 14.828], [8.054, 9.622, 14.895], [8.186, 4.222, 15.068], [1.082, 8.676, 13.884], [2.784, 8.657, 18.793], [2.449, 9.798, 14.755], [8.355, 5.816, 14.164], [7.837, 5.252, 12.409], [0.338, 9.362, 19.151], [3.538, 9.482, 13.233], [9.049, 10.227, 16.332], [8.827, 1.582, 15.826], [6.278, 2.094, 16.755], [6.442, 4.677, 17.449], [3.814, 7.718, 20.889], [6.185, 6.382, 19.504], [1.515, 0.906, 14.866], [7.083, 6.608, 17.415], [7.523, 6.754, 15.585], [8.709, 5.392, 18.48], [1.188, 2.37, 16.252], [4.69, 10.481, 18.222], [7.738, 9.336, 13.153], [5.274, 0.246, 19.851], [4.584, 1.37, 16.968], [6.133, 9.491, 12.587]]}, "structure_after_r2SCAN": {"cell_angstrom": [10.5, 10.5, 30.0], "elements": "O Si O O Si O O O O O O O Si Si O O Si Si O O Si O O O O O O Si Si O Si Si O Si Si Si O Si O O O Si Si O O O O O Si Si O O Si Si O O O O O O Si O O O O Si O O O O Si O O O O Hf O O Hf O O O O O O O Hf O O O O O O Hf O O O O Hf O O O Hf Hf O O Hf Hf O O O O O O O O Hf O Hf O Hf Hf O Hf O Hf O Hf O Hf Hf O Hf O O Hf O Hf Hf O O Hf O Hf O O O O O Nb Nb O O O Nb O O O O O O Nb O O Nb O Al Al Nb O", "tags": "11101010001001110000010010011111101100010101111100010010000101001011001012222211221111222121212211221211112221111112122212222121211121212221121111111111111111111111111111", "positions_angstrom": [[1.622, 5.871, 9.77], [0.758, 7.007, 13.462], [10.108, 1.875, 11.323], [10.174, 3.996, 5.494], [5.895, 2.001, 11.887], [6.128, 1.006, 5.972], [5.595, 1.71, 10.329], [4.032, 7.667, 8.595], [0.287, 7.834, 7.81], [8.171, 8.088, 8.159], [4.79, 1.032, 12.579], [9.475, 1.37, 5.885], [5.433, 10.312, 6.866], [2.645, 4.578, 9.613], [10.134, 8.135, 10.024], [8.844, 10.116, 12.05], [9.619, 8.668, 8.56], [2.504, 10.096, 7.128], [2.319, 4.42, 5.872], [2.261, 8.677, 6.326], [0.765, 8.012, 6.265], [6.976, 6.912, 10.282], [1.303, 0.606, 6.755], [10.314, 9.224, 5.655], [8.521, 10.239, 18.07], [5.412, 8.695, 6.549], [7.575, 3.194, 5.796], [1.94, 4.385, 13.563], [4.703, 9.925, 12.22], [3.835, 4.848, 10.669], [6.935, 6.458, 11.822], [8.669, 1.057, 11.369], [9.973, 4.17, 10.142], [4.936, 7.294, 7.291], [4.564, 4.707, 12.088], [0.461, 3.227, 10.997], [6.409, 2.52, 8.098], [6.594, 1.3, 9.159], [6.242, 6.45, 7.738], [1.814, 3.217, 10.052], [8.523, 5.543, 8.718], [0.953, 7.209, 10.475], [10.264, 0.127, 6.539], [8.052, 1.036, 9.833], [0.923, 3.955, 12.371], [10.01, 6.352, 14.312], [5.409, 6.098, 12.298], [7.732, 7.432, 12.881], [9.132, 2.937, 6.202], [0.816, 5.0, 6.126], [6.099, 10.469, 8.349], [2.256, 8.138, 10.616], [6.217, 2.586, 6.473], [9.75, 4.507, 8.592], [1.924, 5.982, 13.898], [9.269, 3.171, 7.806], [0.504, 5.069, 7.724], [4.152, 6.164, 6.415], [0.719, 6.55, 5.562], [4.371, 9.538, 10.657], [3.755, 4.588, 6.645], [3.501, 4.219, 13.203], [2.544, 9.824, 8.72], [3.454, 4.271, 8.209], [0.412, 6.756, 11.921], [7.463, 6.754, 8.731], [5.658, 3.548, 12.176], [7.468, 1.78, 12.235], [3.888, 0.28, 6.725], [4.923, 3.544, 6.147], [3.368, 8.777, 9.647], [9.679, 10.195, 8.002], [1.418, 0.618, 20.32], [2.694, 2.264, 22.378], [-0.032, 2.256, 22.573], [4.098, 7.505, 22.868], [2.726, 0.507, 24.329], [7.978, 0.508, 24.33], [8.089, 2.93, 16.606], [4.071, 0.088, 15.485], [-0.038, 5.752, 22.577], [7.972, 4.006, 24.344], [1.379, 4.032, 20.241], [3.708, 5.762, 18.738], [2.307, 8.484, 16.127], [2.944, 2.214, 16.523], [9.345, 4.003, 22.869], [2.722, 4.004, 24.339], [0.287, 0.501, 24.388], [9.228, 4.07, 20.678], [2.685, 5.75, 22.381], [1.2, 2.356, 18.466], [7.935, 5.75, 22.383], [7.924, 5.69, 20.254], [7.945, 2.266, 22.383], [-0.031, 9.25, 22.569], [6.713, 0.828, 19.937], [1.141, 7.331, 20.797], [1.436, 2.255, 23.961], [7.975, 7.503, 24.334], [0.954, 5.971, 18.392], [5.533, 7.51, 24.398], [5.101, 4.278, 19.0], [10.437, 4.188, 18.718], [10.087, 8.476, 16.414], [6.66, 3.842, 20.209], [4.098, 4.007, 22.868], [6.687, 2.258, 23.965], [5.214, 9.255, 22.576], [3.912, 0.524, 20.735], [9.16, 0.472, 20.629], [4.204, 2.441, 18.704], [8.744, 7.499, 20.713], [3.879, 4.039, 20.728], [8.959, 2.393, 18.603], [0.283, 7.504, 24.393], [7.9, 2.296, 20.332], [5.538, 0.507, 24.391], [9.35, 7.501, 22.865], [5.531, 4.006, 24.397], [1.957, 9.051, 20.457], [4.104, 0.508, 22.864], [2.723, 7.503, 24.336], [6.682, 5.756, 23.968], [5.219, 2.259, 22.576], [10.427, 0.71, 18.935], [5.211, 5.758, 22.582], [4.633, 7.659, 18.888], [2.692, 9.254, 22.38], [2.335, 5.82, 20.296], [1.047, 7.882, 17.617], [5.43, 7.262, 17.092], [1.435, 9.251, 23.961], [0.346, 0.471, 16.957], [7.944, 9.254, 22.381], [2.655, 2.312, 20.13], [0.281, 4.002, 24.395], [9.355, 0.503, 22.863], [6.685, 9.255, 23.963], [5.976, 8.911, 19.859], [10.25, 3.526, 16.77], [1.431, 5.75, 23.965], [7.878, 7.796, 18.257], [7.99, 9.186, 19.852], [1.462, 3.497, 14.811], [8.029, 9.484, 14.826], [8.17, 4.027, 14.94], [1.013, 8.544, 13.798], [2.745, 8.448, 18.688], [2.41, 9.629, 14.662], [8.34, 5.636, 14.062], [7.842, 5.15, 12.282], [0.305, 9.158, 19.051], [3.529, 9.316, 13.165], [9.059, 10.045, 16.245], [8.928, 1.42, 15.706], [6.295, 1.854, 16.62], [6.433, 4.471, 17.362], [3.764, 7.509, 20.778], [6.148, 6.184, 19.403], [1.494, 0.748, 14.764], [7.053, 6.418, 17.301], [7.495, 6.561, 15.474], [8.678, 5.274, 18.405], [1.145, 2.185, 16.163], [4.649, 10.282, 18.104], [7.75, 9.219, 13.084], [5.228, 0.048, 19.731], [4.577, 1.173, 16.854], [6.139, 9.369, 12.54]]}, "run_times": ["melt and quench of 2 cells with the learned potential PET-MAD, 64 runs (170 atoms): 2,141 to 6,332 s each on 4 vCPUs (AMD EPYC, Intel Xeon).", "r²SCAN relaxation, 128 runs (170 atoms): 119 to 1,205 s each on 16 vCPUs (AMD EPYC, Intel Xeon).", "HSE06 single point, 4 runs (170 atoms): 407 to 812 s each on 16 vCPUs (AMD EPYC)."]}